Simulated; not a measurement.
{"formula": "Sc5HfAg4", "space_group": "P4/mmm", "property": "orbital make-up of the electronic states", "method": {"name": "r²SCAN, with Löwdin's projections of the states", "program": "our DFT code", "known_error": "In our tests on 61 crystals, our DFT code and VASP agreed within 0.05 eV on a centre and 1 point on a share nine times in ten, but another choice of orbitals often changes a share by 10 to 60% of itself, and typically moves a centre by 0.1 eV, or by 0.3 for an early metal's d and 0.7 for a metal's p."}, "notes": ["Our DFT code projects the states on free atoms' orbitals, made orthogonal by Löwdin's method, and our own script averages over energy, so counts and shares are approximate.", "A shell's centre is the mean energy of the middle 80% of its filled states, over all its element's atoms, and its marks are the means around their 10% and 90% points. Its count includes its share of the bonds, so a formally empty shell has one too.", "Energies are from the Fermi level, and states are counted down to −12 eV, or −17 for Sc 3d and Hf 5d. A shell may have gaps between its marks, so its centre is a mean and needn't be a level. Weight in a distant band can pull a mark far out, and the centre too.", "Densities of states are of both spins, and are converged to about 5%, except beside narrow peaks and in dips. Those at the Fermi level are averaged over about 0.1 eV, so beside a steep edge they take in its tail.", "The rest of the states lies in shells that aren't named, such as most elements' outer s, or in no orbital, as between the atoms. Most metals' empty p shells aren't projected on, so their neighbours' counts and shares take in part of that weight.", "The d shell of Sc is wide enough to take in part of the neighbours' states, so its weight in the filled states and at the Fermi level can be too high.", "These states are calculated without spin–orbit coupling, which would split Hf 5d."], "values": {"filled_shells": {"Sc 3d": {"electrons_per_atom": 1.8, "centre_eV": -1.55, "lower_mark_eV": -5.1, "upper_mark_eV": -0.2}, "Hf 5d": {"electrons_per_atom": 3.2, "centre_eV": -1.01, "lower_mark_eV": -2.5, "upper_mark_eV": -0.2}, "Ag 4d": {"electrons_per_atom": 9.7, "centre_eV": -5.38, "lower_mark_eV": -5.9, "upper_mark_eV": -4.7}}, "states_at_the_fermi_level_per_eV_per_atom": 0.78, "mean_states_per_eV_per_atom_in_ranges_from_the_fermi_level": {"−1.5 to 0 eV": 0.74, "−0.3 to 0 eV": 0.82, "0 to 0.3 eV": 0.94, "0 to 1.5 eV": 1.06}, "shares_at_the_fermi_level_percent": {"Sc 3d": 56, "Hf 5d": 15, "Ag 4d": 3, "the rest": 26}, "states_at_the_fermi_level_per_eV_per_atom_of_its_element": {"Sc 3d": 0.88, "Hf 5d": 1.17, "Ag 4d": 0.054}}, "structure": {"cell": {"a": 3.342, "c": 18.416}, "sites": [["Sc", "1a", 0, 0, 0], ["Sc", "2g", 0, 0, 0.1909], ["Sc", "2g", 0, 0, 0.3846], ["Hf", "1d", 0.5, 0.5, 0.5], ["Ag", "2h", 0.5, 0.5, 0.0948], ["Ag", "2h", 0.5, 0.5, 0.287]], "relaxed_in": "r²SCAN", "starting_structure": "a calculated one from the Alexandria database"}, "ground_state": {"method": "r²SCAN", "program": "our DFT code", "energy_above_hull_meV_per_atom": 27, "magnetic_order": "none"}, "notes_on_the_results": {"notes": ["Within 1.5 eV of the Fermi level the density of states, per eV and atom and averaged over about 0.1 eV, is highest (1.84) at +0.55 eV. It stays above half of that from +0.12 to +0.72 eV. Within 1.5 eV of the Fermi level it is lowest (0.45) at the lower end of that range."]}, "run_times": {"this_property": ["Our DFT code, r²SCAN single point with density of states (10 atoms, 363 k-points, 1,600-point k-mesh for the density of states): 23 s on 16 vCPUs (AMD EPYC)."]}}